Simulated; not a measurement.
{"formula": "ScPd5Al4", "space_group": "P4/mmm", "property": "orbital make-up of the electronic states", "method": {"name": "r²SCAN, with Löwdin's projections of the states", "program": "our DFT code", "known_error": "In our tests on 61 crystals, our DFT code and VASP agreed within 0.05 eV on a centre and 1 point on a share nine times in ten, but another choice of orbitals often changes a share by 10 to 60% of itself, and typically moves a centre by 0.1 eV, or by 0.3 for an early metal's d and 0.7 for a metal's p."}, "notes": ["Our DFT code projects the states on free atoms' orbitals, made orthogonal by Löwdin's method, and our own script averages over energy, so counts and shares are approximate.", "A shell's centre is the mean energy of the middle 80% of its filled states, over all its element's atoms, and its marks are the means around their 10% and 90% points. Its count includes its share of the bonds, so a formally empty shell has one too.", "Energies are from the Fermi level, and states are counted down to −12 eV, or −17 for Sc 3d and Al 3p. A shell may have gaps between its marks, so its centre is a mean and needn't be a level. Weight in a distant band can pull a mark far out, and the centre too.", "Densities of states are of both spins, and are converged to about 5%, except beside narrow peaks and in dips. Those at the Fermi level are averaged over about 0.1 eV, so beside a steep edge they take in its tail.", "The rest of the states lies in shells that aren't named, such as most elements' outer s, or in no orbital, as between the atoms. Most metals' empty p shells aren't projected on, so their neighbours' counts and shares take in part of that weight.", "The d shell of Sc is wide enough to take in part of the neighbours' states, so its weight in the filled states and at the Fermi level can be too high."], "structure": {"cell": {"a": 3.057, "c": 15.934}, "sites": [["Sc", "1a", 0, 0, 0], ["Pd", "1d", 0.5, 0.5, 0.5], ["Pd", "2h", 0.5, 0.5, 0.1205], ["Pd", "2h", 0.5, 0.5, 0.3095], ["Al", "2g", 0, 0, 0.2122], ["Al", "2g", 0, 0, 0.4046]], "relaxed_in": "r²SCAN", "starting_structure": "a calculated one from the Alexandria database"}, "values": {"filled_shells": {"Sc 3d": {"electrons_per_atom": 1.8, "centre_eV": -2.2, "lower_mark_eV": -4.8, "upper_mark_eV": -0.2}, "Pd 4d": {"electrons_per_atom": 9.3, "centre_eV": -4.03, "lower_mark_eV": -5.8, "upper_mark_eV": -2.4}, "Al 3p": {"electrons_per_atom": 2.2, "centre_eV": -4.24, "lower_mark_eV": -7.9, "upper_mark_eV": -0.7}}, "states_at_the_fermi_level_per_eV_per_atom": 0.43, "mean_states_per_eV_per_atom_in_ranges_from_the_fermi_level": {"−1.5 to 0 eV": 0.4, "−0.3 to 0 eV": 0.43, "0 to 0.3 eV": 0.4, "0 to 1.5 eV": 0.41}, "shares_at_the_fermi_level_percent": {"Al 3p": 29, "Pd 4d": 27, "Sc 3d": 19, "the rest": 25}, "states_at_the_fermi_level_per_eV_per_atom_of_its_element": {"Sc 3d": 0.82, "Pd 4d": 0.23, "Al 3p": 0.31}}, "ground_state": {"method": "r²SCAN", "program": "our DFT code", "energy_above_hull_meV_per_atom": 48, "magnetic_order": "none"}, "notes_on_the_results": {"notes": ["Within 1.5 eV of the Fermi level the density of states, per eV and atom and averaged over about 0.1 eV, is highest (0.51) at +0.75 eV. Within 1.5 eV of the Fermi level it is lowest (0.27) at the lower end of that range."]}, "run_times": {"this_property": ["Our DFT code, r²SCAN single point with density of states (10 atoms, 432 k-points, 2,205-point k-mesh for the density of states): 18 s on 16 vCPUs (Intel Xeon)."]}}